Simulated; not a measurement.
{"formula": "Ta2Nb2C3", "space_group": "C2/m", "property": "optical response and colour of a metal", "method": {"name": "r²SCAN", "program": "dft", "known_error": "In our tests on 21 metals, its reflectance near 633 nm missed the measured one by 4 percentage points in the median, but by 19 to 28 in copper, TiN and AuAl₂, and in an earlier test by 38 in VN."}, "notes": ["The spectrum is that of independent particles, without local fields or spin–orbit coupling. The free electrons' damping isn't calculated, but taken as 0.1 eV. The transitions between bands are smeared by 0.1 eV, and their lifetimes, which would smooth peaks and dips, are left out.", "A reflectance is a flat surface's at normal incidence, and the colour is that of its mirror reflection in daylight. They and ε are means over polarisations. The film is free-standing and has that mean ε, and the sunlight is AM1.5G. The sphere is far smaller than the wavelength, and a value for a range is a mean over photon energy.", "The lowest plasmon is taken as the first energy at which ε₁ rises through zero with an ε₂ under 2, or under 5 if that zero is sharp. The strongest peak of energy loss can lie far higher. Over 8 eV ε₁ often grazes zero, so the plasmon can be many eV wide, and another zero could have counted. Its energy hasn't been tested against measurement."], "structure": {"cell": {"a": 10.377, "b": 3.159, "c": 5.423, "beta": 100.8}, "sites": [["Ta", "4i", 0.1304, 0, 0.3692], ["Nb", "4i", 0.3746, 0, 0.1207], ["C", "2a", 0, 0, 0], ["C", "4i", 0.2541, 0, 0.7493]], "relaxed_in": "r²SCAN", "starting_structure": "a calculated one from the Alexandria database"}, "values": {"unscreened_plasma_energy_of_free_electrons_eV": 4.41, "least_unscreened_plasma_energy_over_polarisations_eV": 3.91, "polarisation_of_plasmon_and_onset": "in the direction in which the crystal conducts best", "lowest_plasmon_eV": 23.0, "interband_onset_eV": null, "reflectance_percent": {"450 nm": 52, "550 nm": 50, "633 nm": 54, "650 nm": 55}, "permittivity_at_633_nm": {"ε1": 1.9, "ε2": 22}, "interband_ε2": {"0.5 eV": 34, "0.75 eV": 33, "1 eV": 32, "1.25 eV": 28, "1.5 eV": 27, "2 eV": 21, "3 eV": 17, "5 eV": 11}, "colour_CIELAB": {"L*": 77, "a*": 3, "b*": -1, "C*": 3}, "sunlight_absorbed_by_an_opaque_piece_percent": 44, "daylight_through_a_10_nm_film_percent": 22, "width_of_hyperbolic_range_eV": 0.0, "absorption_of_a_small_sphere_in_water_um2_per_um3": {"400 to 700 nm": 12, "700 to 1350 nm": 4.7}, "mean_interband_ε2_from_800_to_2500_nm": 31}, "ground_state": {"method": "r²SCAN", "program": "dft", "energy_above_hull_meV_per_atom": 30, "magnetic_order": "none"}, "notes_on_the_results": {"notes": ["The free electrons' plasma energy is 4.41 eV (4.8 along b, 4.5 at 33° from a and 3.9 at 44° from c). The plasmon is given for light polarised in the direction in which the crystal conducts best. That polarisation's ε₁ first rises through zero at 0.74 eV, but with an ε₂ of 40 that is too damped to count as a plasmon. The lowest zero that is sharp, or has little loss, is the plasmon at 23.00 eV.", "For light polarised in the direction in which the crystal conducts best, the ε₂ of the transitions between bands is already over 1 at 0.3 eV, the lowest energy that is looked at, so no onset is given. A clear window, in which it stays under 1 just above the plasmon, is looked for only where the plasmon lies under 5 eV.", "At 633 nm, by axis, ε is −1.4 + 23i at 23° from c, 1.9 + 22i at 13° from a and 5.1 + 21i along b. Depending on the polarisation, the reflectance runs from 51 to 57%, a contrast of 6 points.", "The absorption of a small sphere of it in water has no strong, clear peak between 0.5 and 5 eV, but rises to 41 μm² per μm³ by 5 eV. The sphere's plasmon needs ε₁ near −3.5 and a small ε₂.", "From 2.72 eV to 4.17 eV, ε₁ is negative for one polarisation and positive for another, and that is the widest of several such stretches. But to count as hyperbolic it has to be larger in size than ε₂ in both, and no such range is 0.05 eV wide. Within that stretch it comes nearest at 2.93 eV, where ε is −4.2 + 21i along b and 3.7 + 18i along c.", "The remaining notes are on the crystal's structure and ground state.", "Another structure of this formula, one from Alexandria in space group C2/m too but with its atoms arranged differently, lies 21 meV per atom below the crystal."]}, "run_times": {"this_property": ["r²SCAN single point with independent-particle optics (7 atoms, 756 k-points, 49 empty bands): 64 min on 4 vCPUs (AMD EPYC)."]}}